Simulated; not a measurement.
{"fragment": "N2H4", "formula": "H4N2", "covered_by": "CO*, 10 in the cell, or 9.9 a nm²", "face": "Rh(111)", "about": "Part of a network of reactions for the thermal atomic layer deposition of Rh on itself. The slab was cut from the crystal at rev-vdW-DF2's lattice (a = 3.811 Å), and is 6.6 Å thick, with its lowest 50% of atoms held. In rev-vdW-DF2's tests of this slab with Cl, CO and an adatom, a finer k-mesh than the energies' moved an energy of adsorption by up to 0.01 eV (0.6%), a wider cell (where the site was the same) by 0.04 eV (2.1%), and more held layers by 0.06 eV (3.0%), where the percentages are of those energies' mean size. The clean slab has no moment in rev-vdW-DF2, but r²SCAN+rVV10 has a magnetic state that is 3 meV an atom lower, which isn't used.", "method": "Plane-wave PAW DFT in our DFT code. rev-vdW-DF2 made the structures and vibrations, from starts that learned potentials proposed, and r²SCAN+rVV10, optB88-vdW and RPBE are single points on those structures. optB88-vdW is close kin to rev-vdW-DF2, so their agreement shows little. RPBE has no dispersion, so it binds large fragments too weakly, to the slab and to each other. A star marks what is adsorbed. Energies are electronic, with no zero-point energy unless they say so. PET-MAD ran with D3 dispersion. The slab is Rh64, with its lowest 32 atoms held, in a cell of 1.01 nm² by 22.5 Å, with a dipole correction. Its k-mesh is 2×2 shifted for structures and 3×3 shifted for energies, which are extrapolated from a Gaussian smearing of 0.2 eV. Each energy had a search for lower electronic states. rev-vdW-DF2's also tested for a magnet, and the other methods have spin only where it found one. In a bond or a structure the slab's atoms are marked (s) and the layer's (l), and z is from the slab's highest atom under the layer alone. Atoms count as bonded within 1.22 times the sum of their covalent radii plus 0.1 Å, and hollows of different stacking aren't told apart. Wavenumbers are with the slab held still, so by the reduced mass the stretch of a bond to one of its atoms is too low, by up to about half where that atom is much the lighter. The layer is held still too, so the stretch of a heavy atom's bond to one of its light atoms can be several times too low. The layer's copies are spectators, and whatever the equation names is added to them. Every structure has that same count, which stay whole on the slab but are arranged anew, and its energy is taken against the layer alone, as its own search arranged it, which needn't be the lowest way. What is added can squeeze the spectators into the rest of a small cell, which can cost more than on a wide face at this coverage. Only a metal atom that is added, bare or in a complex, may bond to spectators, and not if one of its ligands is their like. Any other bond to one counts as another species, and so as another step. Whether such a layer would form, or last at a process's temperature, isn't tested here.", "the_layer_alone_in_rev-vdW-DF2": {"copies_by_their_bonds": {"C to 3 Rh": 6, "C to 2 Rh": 2, "C to 1 Rh": 2}}, "known_errors": ["Against 9 binding energies of H, O and small molecules on Ru, Rh and Ir, derived from measurements, the mean absolute error was 0.33 eV (29% of the mean size) in rev-vdW-DF2, 0.49 (43%) in r²SCAN+rVV10, 0.33 (29%) in optB88-vdW and 0.29 (25%) in RPBE. In rev-vdW-DF2, all of them were too strong. RPBE's error is mostly that of NH₃ and two alkanes, which it binds too weakly or not at all. In rev-vdW-DF2, 7 differences between them of over 0.2 eV (0.61 on average) were 25% off, and 100% had the right sign. So rev-vdW-DF2 missed our pass mark (0.2 eV and 25%, with differences under 50% off and 85% right in sign). Trends between faces are barely tested. No measured case had a halogen, a precursor or a large ligand, or was on Mo or a compound.", "That check is of clean faces. Among spectators only two values were checked, water's binding among O on Ru and CO's barrier to burning among O on Rh (with 0.44 of a layer, against the measured 0.5), and the mean absolute error was 0.18 eV (20% of the mean size) in rev-vdW-DF2, 0.33 (37%) in r²SCAN+rVV10, 0.18 (21%) in optB88-vdW and 0.27 (30%) in RPBE. These are too few for a pass.", "A lower arrangement may exist. A fragment that is no step's reactant has seldom had such a start.", "Of 161 random states and tops on covered faces, a search twice as long from another seed found one lower by over 0.1 eV for 29 (18%), by 1.12 eV at most, and only a higher one for 25. It found one for 1 of the 2 that had none.", "In 14 random cases with no spin in the narrower cells, VASP's r²SCAN+rVV10 gave the saddles' heights over their two ends within 0.008 eV of this program's on average (1.0% of their mean size), and 0.04 eV at worst."], "search": "The learned potential PET-MAD relaxed 72 starts, and then 48 changes to the lowest. Another learned potential relaxed the lowest again. DFT relaxed 6 of the proposed structures. The given state is from one that was taken from the path of a step.", "reaction": "N2H4(g) → N2H4*", "its_energy_eV": {"covered": {"rev-vdW-DF2": -2.08, "r²SCAN+rVV10": -2.4, "optB88-vdW": -1.93, "RPBE": -0.43, "range": "1.97 eV, 115% of their mean size (0.47 eV without RPBE)", "signs": "agree"}, "clean": {"rev-vdW-DF2": -1.56, "r²SCAN+rVV10": -1.76, "optB88-vdW": -1.52, "RPBE": -0.6}}, "rise_from_the_clean_face_eV": {"rev-vdW-DF2": -0.52, "r²SCAN+rVV10": -0.64, "optB88-vdW": -0.4, "RPBE": 0.17, "range": "0.81 eV, 187% of their mean size (0.24 eV without RPBE)", "signs": "differ, but only by RPBE's"}, "in_rev-vdW-DF2": {"bonded": "N to 1 Rh (×2)", "bonded_on_the_clean_face": "N to 1 Rh (×2)", "bonds_to_the_slab_Å": {"N1–Rh(s)": [2.17], "N4–Rh(s)": [2.15]}, "own_bonds_Å": {"N1–H2": 1.03, "N1–H3": 1.03, "N1–N4": 1.46, "N4–H5": 1.03, "N4–H6": 1.04}, "bader_charge_e": 0.45, "bader_charges_e": {"N1": -0.66, "H2": 0.44, "H3": 0.43, "N4": -0.67, "H5": 0.45, "H6": 0.46}, "work_function_eV": {"the_layer_alone": 7.07, "with_it": 6.44}, "wavenumbers_cm-1": "155 182 253 325 443 594 699 889 1138 1152 1198 1377 1543 1569 3183 3255 3263 3347", "to_the_nearest_spectators_Å": ["H6–O(l) 1.97", "H5–O(l) 2.00", "H2–O(l) 2.41"], "structure_Å": "N1 0.00 0.00 1.97; H2 0.90 0.14 2.45; H3 -0.54 -0.72 2.48; N4 -0.75 1.26 1.97; H5 -0.20 1.98 2.46; H6 -1.66 1.11 2.44; Rh(s) 0.25 -0.50 -0.12; Rh(s) -1.02 1.72 -0.11; O(l) -3.41 0.22 2.42; O(l) 1.44 3.12 2.48; O(l) 3.23 0.74 2.59"}, "run_times": ["a search for a fragment's layers with the learned potential PET-MAD (104 atoms): 1,546 s on 16 vCPUs (AMD EPYC).", "anneals by molecular dynamics, and relaxations with a learned potential, and not DFT (84 atoms): 80 s on one shared H100.", "relaxations with a learned potential, and not DFT, 2 runs (84 to 90 atoms): 2 s each on one shared H100.", "rev-vdW-DF2 relaxation of a slab in our DFT code, 10 runs (84 to 90 atoms): 51 to 267 s each on 16 vCPUs (AMD EPYC, Intel Xeon).", "rev-vdW-DF2 single point on a slab in our DFT code, with a search for lower electronic states, 4 runs (84 to 90 atoms): 41 to 691 s each on 16 vCPUs (AMD EPYC, Intel Xeon).", "a search for a fragment's poses with the learned potential PET-MAD (70 atoms): 148 s on 16 vCPUs (AMD EPYC).", "a search for a fragment's poses among spectators with the learned potential PET-MAD (90 atoms): 340 s on 16 vCPUs (Intel Xeon).", "r²SCAN+rVV10 single point on a slab in our DFT code, with a search for lower electronic states, 2 runs (84 to 90 atoms): 127 to 132 s each on 16 vCPUs (AMD EPYC).", "optB88-vdW single point on a slab in our DFT code, with a search for lower electronic states, 2 runs (84 to 90 atoms): 59 to 64 s each on 16 vCPUs (AMD EPYC).", "RPBE single point on a slab in our DFT code, with a search for lower electronic states, 2 runs (84 to 90 atoms): 46 to 76 s each on 16 vCPUs (Intel Xeon).", "rev-vdW-DF2 force constants of an adsorbate by finite differences in our DFT code (90 atoms): 1,138 s on 16 vCPUs (Intel Xeon)."]}